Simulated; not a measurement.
{"formula": "C10H10Br2O2", "space_group": "Cc", "property": "effective masses", "method": {"name": "r²SCAN+rVV10 without spin–orbit coupling or phonons, as the bare bands' conductivity masses, averaged over each edge's carriers at 300 K", "program": "The DFT code and BoltzTraP2 26.3.1"}, "notes": ["A carrier's mass is the harmonic mean over directions.", "The distance to the next band is the least at one k-point, among the states within 0.1 eV of the edge.", "Values are capped at 50 mₑ. A heavier mass is only rough, and the interpolation's noise can make it far too light.", "Coordinates of k are in the reciprocal axes of the conventional cell."], "caution": "The crystal's structure or ground state is in some doubt; see the notes after the results.", "values": {"electron_mass_mₑ": 5.7, "electron_masses_by_direction_mₑ": {"along c": 2.1, "normal to the bc plane": 31, "along b": "over 50"}, "electron_density_of_states_mass_mₑ": 10, "effective_density_of_conduction_states_at_300_K_per_cm3": 8.1e+20, "conduction_bottom_at": "zone-boundary point k = (0.5, 0.5, 0)", "distance_to_the_next_conduction_band_eV": 0.0, "hole_mass_mₑ": 3.6, "hole_masses_by_direction_mₑ": {"at 24° from a": 1.5, "at 9° from [101]": 6.4, "along b": "over 50"}, "hole_density_of_states_mass_mₑ": 5.0, "effective_density_of_valence_states_at_300_K_per_cm3": 2.8e+20, "valence_top_at": "zone-boundary point k = (0.5, 0.5, 0)", "distance_to_the_next_valence_band_eV": 0.01}, "structure": {"cell": {"a": 5.243, "b": 17.959, "c": 11.237, "beta": 102.6}, "sites": [["C", "4a", 0, 0.0201, 0], ["C", "4a", 0.0523, 0.2687, 0.4535], ["C", "4a", 0.0431, 0.0981, 0.3897], ["C", "4a", 0.0551, 0.0999, 0.0293], ["C", "4a", 0.0971, 0.0185, 0.4173], ["C", "4a", 0.172, 0.272, 0.7887], ["C", "4a", 0.2791, 0.3993, 0.042], ["C", "4a", 0.3086, 0.2808, 0.9232], ["C", "4a", 0.3236, 0.4802, 0.0663], ["C", "4a", 0.3683, 0.3611, 0.9562], ["H", "4a", 0.0235, 0.1327, 0.9454], ["H", "4a", -0.0019, 0.3069, 0.7643], ["H", "4a", 0.1509, 0.2638, 0.549], ["H", "4a", 0.1126, 0.2139, 0.7716], ["H", "4a", 0.1898, 0.2542, 0.3972], ["H", "4a", 0.1739, 0.262, 0.9787], ["H", "4a", 0.2599, 0.1066, 0.0762], ["H", "4a", 0.3064, 0.2865, 0.7309], ["H", "4a", 0.4326, 0.3796, 0.5886], ["H", "4a", 0.4941, 0.1732, 0.9359], ["O", "4a", 0.1433, 0.1305, 0.3163], ["O", "4a", 0.2162, 0.4865, 0.6361], ["Br", "4a", 0.0743, 0.3539, 0.1415], ["Br", "4a", 0.3183, 0.0262, 0.8264]], "relaxed_in": "r²SCAN+rVV10", "starting_structure": "a measured one from the Crystallography Open Database"}, "ground_state": {"method": "r²SCAN+rVV10", "program": "dft", "energy_above_hull_meV_per_atom": 245, "magnetic_order": "none"}, "notes_on_the_results": {"notes": ["Holes, whose edge lies at the zone-boundary point k = (0.5, 0.5, 0): 1.50 mₑ at 24° from a, 6.37 at 9° from [101] and 65 along b, with a harmonic mean of 3.58. Their density-of-states mass, with all bands and valleys, is 5.04 mₑ. At the edge's own wavevector, the next band lies 0.21 eV lower. Among the states within 0.1 eV of the edge, that vertical distance falls to about 0.01 eV.", "The remaining notes are on the crystal's structure and ground state.", "Its volume ends 9% smaller than in the measured structure from which it began. The calculation leaves out thermal and zero-point expansion.", "In our tests on crystals of molecules, so narrow a gap in r²SCAN+rVV10 was typically 25 to 40% narrower than HSE06's, which may itself be too narrow."], "on_the_method": {"known_error": "We have no test on crystals of molecules or on bands as narrow as its electrons' and holes', whose masses depend strongly on the functional, and whose real carriers often hop as small polarons."}}, "run_times": {"this_property": ["r²SCAN+rVV10 single point with band energies, 6 runs (48 atoms, 20 k-points): from 9 s (bands at 1 k-point) to 99 s (bands at 320 k-points) on 16 vCPUs, summing to 5.6 min.", "BoltzTraP2, band interpolation and Boltzmann transport (48 atoms, 6 bands, 539 irreducible k-points): 6 s on 4 vCPUs (AMD EPYC).", "Together these used 89 vCPU-minutes."]}}